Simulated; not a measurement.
{"formula": "C14H22Cd2N6O12", "space_group": "P-1", "property": "band gap", "method": {"name": "HSE06, without phonons or spin–orbit coupling, but for the values that name the coupling", "program": "dft"}, "notes": ["The nitrate ion also absorbs light near 4.1 eV, by an excitation within the ion, which a band gap leaves out (in water at 303 nm: Holliman et al., 2017, Sci. Rep. 7, 11105).", "HSE06's band edges were sought on its k-mesh, at points where the ground state's bands lie at or near their edges, and where its own levels pointed to a narrower gap. So a place that symmetry doesn't fix is usually taken from those bands, and is only rough.", "Coordinates of k are in the reciprocal axes of the conventional cell."], "values": {"band_gap_eV": 4.66, "gap_type": "indirect", "valence_top_at": "zone-boundary point k = (0, 0.5, 0.5)", "conduction_bottom_at": "zone-boundary point k = (0, 0, 0.5)", "least_direct_gap_eV": 4.7, "least_direct_gap_at": "near k = (−0.02, 0.21, 0.36)", "band_gap_with_spin_orbit_eV": 4.66}, "structure": {"cell": {"a": 7.528, "b": 7.725, "c": 9.6, "alpha": 82.01, "beta": 83.66, "gamma": 70.46}, "sites": [["Cd", "2i", 0.2162, 0.365, 0.1067], ["C", "2i", -0.0067, 0.7662, 0.4578], ["C", "2i", 0.0818, 0.9493, 0.0451], ["C", "2i", 0.1079, 0.6949, 0.6669], ["C", "2i", 0.1239, 0.7436, 0.0661], ["C", "2i", 0.1408, 0.2655, 0.4437], ["C", "2i", 0.3311, 0.7552, 0.4676], ["C", "2i", 0.4729, 0.5693, 0.4351], ["O", "2i", 0.013, 0.6713, 0.0265], ["O", "2i", 0.2705, 0.6437, 0.1273], ["O", "2i", 0.3291, 0.0734, 0.7533], ["O", "2i", 0.3694, 0.3584, 0.8921], ["O", "2i", 0.3995, 0.0353, 0.1541], ["O", "2i", 0.4686, 0.7757, 0.7907], ["N", "2i", 0.0674, 0.3106, 0.3135], ["N", "2i", 0.1496, 0.741, 0.5296], ["N", "2i", 0.4647, 0.9389, 0.796], ["H", "2i", 0.0092, 0.1954, 0.6542], ["H", "2i", 0.0547, 0.9979, 0.1498], ["H", "2i", 0.2062, 0.6669, 0.7474], ["H", "2i", 0.2105, 0.9772, 0.0015], ["H", "2i", 0.2833, 0.258, 0.4576], ["H", "2i", 0.3033, 0.85, 0.371], ["H", "2i", 0.3842, 0.8175, 0.5422], ["H", "2i", 0.3567, 0.2614, 0.8424], ["H", "2i", 0.4169, 0.5127, 0.3582], ["H", "2i", 0.4021, 0.402, 0.6178], ["H", "2i", 0.5057, 0.341, 0.8872]], "relaxed_in": "r²SCAN+rVV10", "starting_structure": "a measured one from the Crystallography Open Database"}, "ground_state": {"method": "r²SCAN+rVV10", "program": "dft", "energy_above_hull_meV_per_atom": 285, "band_gap_eV": 3.7, "magnetic_order": "none"}, "notes_on_the_results": {"notes": ["Spin–orbit coupling doesn't change the gap in r²SCAN on this structure, and so is taken not to change HSE06's.", "The remaining notes are on the crystal's structure and ground state.", "Its volume ends 6% smaller than in the measured structure from which it began. The calculation leaves out thermal and zero-point expansion."], "on_the_method": {"known_error": "In our tests on crystals other than halides to which it gave 4 to 6 eV, HSE06 missed 14 measured band gaps by 0.4 eV on average, nearly always too narrow, and 28 edges of absorption by as much, either way."}}, "run_times": {"this_property": ["HSE06 single point with band energies (56 atoms, 12 k-points, bands at 7 k-points): 59 s on 16 vCPUs (AMD EPYC).", "r²SCAN single point, 2 runs (56 atoms): 8 s (3×3×3 k-mesh) and 22 s (80 k-points) on 16 vCPUs (AMD EPYC).", "r²SCAN single point with band energies, 2 runs (56 atoms, 3×3×3 k-mesh): 16 s (bands at 52 k-points) and 63 s (bands at 106 k-points) on 16 vCPUs (AMD EPYC).", "r²SCAN+SOC single point with band energies (56 atoms, 3×3×3 k-mesh, with a search for the band edges over many further k-points): 32 s on 16 vCPUs (AMD EPYC).", "Together these used 53 vCPU-minutes.", "Of these, the runs added for a study of the band edges with spin–orbit coupling (methods run: r²SCAN, r²SCAN+SOC) used 38 vCPU-minutes.", "A calculation may also rest on runs that weren't added for it."]}}